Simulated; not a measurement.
{"formula": "ScAuIn", "space_group": "P6_3/mmc", "property": "optical response and colour of a metal", "method": {"name": "r²SCAN", "program": "dft", "known_error": "In our tests on 21 metals, its reflectance near 633 nm missed the measured one by 4 percentage points in the median, but by 19 to 28 in copper, TiN and AuAl₂, and in an earlier test by 38 in VN."}, "notes": ["The spectrum is that of independent particles, without local fields or spin–orbit coupling. The free electrons' damping isn't calculated, but taken as 0.1 eV. The transitions between bands are smeared by 0.1 eV, and their lifetimes, which would smooth peaks and dips, are left out.", "A reflectance is a flat surface's at normal incidence, and the colour is that of its mirror reflection in daylight. They and ε are means over polarisations. The film is free-standing and has that mean ε, and the sunlight is AM1.5G. The sphere is far smaller than the wavelength, and a value for a range is a mean over photon energy.", "r²SCAN puts the filled d bands of Au too high, so any transitions from them begin too low, in a true metal by some tenths of an eV.", "The lowest plasmon is taken as the first energy at which ε₁ rises through zero with an ε₂ under 2, or under 5 if that zero is sharp. The strongest peak of energy loss can lie far higher. Over 8 eV ε₁ often grazes zero, so the plasmon can be many eV wide, and another zero could have counted. Its energy hasn't been tested against measurement."], "caution": "The crystal's structure or ground state is in some doubt; see the notes after the results.", "values": {"unscreened_plasma_energy_of_free_electrons_eV": 5.4, "least_unscreened_plasma_energy_over_polarisations_eV": 4.66, "polarisation_of_plasmon_and_onset": "along c", "lowest_plasmon_eV": 11.8, "interband_onset_eV": null, "reflectance_percent": {"450 nm": 49, "550 nm": 56, "633 nm": 58, "650 nm": 58}, "permittivity_at_633_nm": {"ε1": -3.5, "ε2": 19}, "interband_ε2": {"0.5 eV": 55, "0.75 eV": 17, "1 eV": 16, "1.25 eV": 19, "1.5 eV": 22, "2 eV": 18, "3 eV": 12, "5 eV": 7.4}, "plasmonic_quality_−ε1/ε2_at_633_nm": 0.18, "colour_CIELAB": {"L*": 80, "a*": -2, "b*": 7, "C*": 7}, "sunlight_absorbed_by_an_opaque_piece_percent": 40, "daylight_through_a_10_nm_film_percent": 25, "width_of_hyperbolic_range_eV": 0.0, "absorption_of_a_small_sphere_in_water_um2_per_um3": {"400 to 700 nm": 18, "700 to 1350 nm": 5.9}, "mean_interband_ε2_from_800_to_2500_nm": 22}, "structure": {"cell": {"a": 4.81, "c": 6.038}, "sites": [["Sc", "2c", "1/3", "2/3", 0.25], ["Au", "2d", "1/3", "2/3", 0.75], ["In", "2a", 0, 0, 0]], "relaxed_in": "r²SCAN", "starting_structure": "a calculated one from the Alexandria database"}, "ground_state": {"method": "r²SCAN", "program": "dft", "energy_above_hull_meV_per_atom": 55, "magnetic_order": "none"}, "notes_on_the_results": {"notes": ["The free electrons' plasma energy is 5.40 eV (4.7 across c and 6.6 along c). The plasmon is given for light polarised along c, where the crystal conducts best. That polarisation's ε₁ first rises through zero at 3.20 eV, but with an ε₂ of 8.9 that is too damped to count as a plasmon. The lowest zero that is sharp, or has little loss, is the plasmon at 11.80 eV.", "Up to 8 eV, the mean ε₂ of the transitions between bands has a local peak of 22 at 1.6 eV. For light polarised along c, the ε₂ of the transitions between bands is already over 1 at 0.3 eV, the lowest energy that is looked at, so no onset is given. A clear window, in which it stays under 1 just above the plasmon, is looked for only where the plasmon lies under 5 eV.", "At 633 nm, by axis, ε is 0.37 + 21i across c and −11 + 17i along c. Depending on the polarisation, it reflects 54% across c and 67% along c, a contrast of 13 points.", "The absorption of a small sphere of it in water has no strong, clear peak between 0.5 and 5 eV, but rises to 65 μm² per μm³ by 5 eV. The sphere's plasmon needs ε₁ near −3.5 and a small ε₂.", "From 1.31 eV to 2.27 eV, ε₁ is negative for one polarisation and positive for another, and that is the widest of several such stretches. But to count as hyperbolic it has to be larger in size than ε₂ in both, and no such range is 0.05 eV wide. Within that stretch it comes nearest at 1.52 eV, where ε is 4.2 + 22i across c and −12 + 25i along c.", "The remaining notes are on the crystal's structure and ground state.", "The crystal lies 55 meV per atom above another structure of this formula, one built by analogy with a form of ScAuAl, in space group P-62c."]}, "run_times": {"this_property": ["r²SCAN single point with independent-particle optics (6 atoms, 567 k-points, 91 bands, k·p interpolation between the k-points): 26 s on 4 vCPUs (AMD EPYC)."]}}